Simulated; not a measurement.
{"film": "amorphous In–Ga–Zn oxide (In:Ga:Zn = 5:1:3)", "defect": "one added H", "method": "Plane-wave PAW DFT in VASP 6.6.1, with the potentials In_d, Ga_d_GW, Zn, O and H, at 450 eV, in a periodic amorphous cell of about 72 metal atoms, made self-consistent at the one k-point (¼, ¼, ¼). Each run begins with a rough one in PBEsol, which in a charged cell gives a BRMIX warning, as it starts from neutral atoms. Every run is a single point at a structure that r²SCAN relaxed in our DFT code, in a cell that a learned potential had quenched. A defect's structure is a minimum from a search about one site. It needn't be the lowest there, nor its charge the stable one. The cell has one defect for about 100 O, and a uniform background cancels any charge. Its O are matched to the perfect film's by the least movement, which also names any vacant site, and a distance from the defect is from the nearest of that site and its H. r²SCAN and LAK are meta-GGAs, and HSE06 is a screened hybrid. A quadrupole coupling, as NMR sees it, is C_Q = eQV_zz/h, where V_zz is the largest principal value in size of the electric field gradient at the nucleus, with the atoms at rest and no spin. η is that tensor's asymmetry, from 0 to 1, and near 1 the sign of C_Q means little. Q is 2.85783 for ²H, −25.58 for ¹⁷O, 772 for ¹¹⁵In, 107 for ⁷¹Ga and 122 for ⁶⁷Zn, in mb (Pyykkö, Mol. Phys. 116, 1328, 2018), the last good to 8%. The cores are frozen, so their polarisation is left out. The atoms described are any H, any hydroxyl's O, the nearest metal to any H on metal and, where electrons are trapped, the nearby metal or pair of metals whose spheres gain most s electrons in r²SCAN. Beside an H, those must also match the metals that hold the electrons in our DFT code. If that leaves no O or no metal, the most changed one is added, which is that within 4 Å whose 1s level the defect moves most, up or down. In, Ga and Zn count as bonded to O within 2.65, 2.35 and 2.5 Å, and to H within 2.45, 2.2 and 2.25, and H to O within 1.3.", "film's_making": "The film is modelled by 6 cubic, periodic and stoichiometric cells of 168 atoms, with no surface and no hydrogen of their own. A learned potential cooled each from a melt, at 10 K/ps from 1,900 to 700 K, at no pressure. 2 more of this film's cells were dropped for beginning to crystallise. r²SCAN relaxed the cells to zero pressure, though a cube keeps a shear stress of about 1 GPa, and aged them: it put a vacancy (neutral, and +2) or a proton at each O, or a hydride beside each metal atom, relaxed, undid that and relaxed again, and kept any form that was over 0.04 eV lower with no O–O or metal–metal bond. A wider search can still find lower ones. A sputtered or ALD film isn't made so, and its structure may differ.", "known_errors": "Against PySCF's r²SCAN with all electrons in 11 small molecules, the gradients at In, Ga and Zn were on average 10 to 12% too small with the usual potentials, and 2 to 4% with semicore ones, which free the next s and p shells. With either they were about 4% too small at O, and 3% too large at H. In four cells of amorphous InGaZnO₄, semicore potentials raised In's by 10%, Ga's by 9% and Zn's by 4%. No value here is corrected for that. In five defects' cells with the usual potentials, a cutoff of 600 eV or four k-points moved an element's in r²SCAN by under 1% on average. No larger cell was tried, and no second code has repeated a film.", "lab_check": "Against seven measured couplings of Zn, Ga and O in crystalline oxides and hydroxides, r²SCAN's median miss was 20%, which misses our bar of 15%, LAK's 20% and HSE06's 18%. r²SCAN's were 20 to 26% too small at three Ga, 43% at the one Zn, and up to 17% too large at three O. With semicore potentials, which we tried afterwards, its median miss was 18%. We found none at In or H, or in a film.", "series": "Quadrupole couplings: added H atoms in amorphous In–Ga–Zn oxide (In:Ga:Zn = 5:1:3)", "cell": {"name": "cell 3, site 105", "atoms_with_no_defect": "In40 Ga8 Zn24 O96", "side_Å": 12.96, "film's_density_g/cm³": 6.31}, "charge": "−1", "hydrogen_is": "a hydroxyl", "atoms_within_4_Å_of_the_defect_or_described_below,_by_their_numbers_in_this_cell,_xyz_in_Å": "H 168: 0.00 0.00 0.00; O 152: 0.63 -0.77 0.10; O 105: -0.99 1.32 -0.25; Zn 70: 2.01 -0.22 -1.29; In 9: -0.75 -2.43 -0.23; Zn 54: -2.60 0.18 -0.41; In 28: 1.75 0.03 2.03; O 135: -1.65 -1.70 1.58; Zn 66: -0.43 2.00 -2.04; O 110: 2.70 1.03 0.21; O 147: 0.68 1.88 2.12; Ga 41: -0.87 2.59 1.08; O 116: -2.21 -1.46 -1.33; In 23: 2.07 2.95 0.59; In 19: 0.72 -0.34 -3.57; O 155: 0.59 -1.02 3.48; O 87: 1.20 3.13 -1.61; O 113: 2.84 -1.72 1.83; O 103: -1.92 2.16 2.65; O 79: -1.07 1.14 -3.64; O 85: 0.36 -3.83 0.96; Zn 65: 1.27 -2.80 2.52", "about_this_form": ["A wider search in r²SCAN has since found a lower form at this site and charge.", "In r²SCAN this form's highest filled level lies over the conduction edge or within 0.3 eV of it, so in a larger cell the band may take its electrons.", "Its H is bonded as at charge +1, and metals nearby trap the two further electrons. Except in Ga-rich films with no In, such forms nearly always lie over their site's form at +1 in HSE06, even with the Fermi level at the conduction edge.", "The film doesn't go back once this defect is undone, so its changes include a lasting rearrangement."], "nuclei": [{"nucleus": "²H of atom 168", "is": "a hydroxyl's H", "neighbours_(and_how_many_O_each_metal_has)": "nearest O at 1.002 and 1.67 Å; its O has Zn at 2.03 Å (3 O), In at 2.18 Å (5 O), In at 2.36 Å (6 O)", "C_Q_MHz": {"r²SCAN": 0.189, "LAK": 0.186, "HSE06": 0.19}, "η": {"r²SCAN": 0.06, "LAK": 0.07, "HSE06": 0.06}}, {"nucleus": "¹⁷O of atom 152", "is": "a hydroxyl's O", "neighbours_(and_how_many_O_each_metal_has)": "Zn at 2.03 Å (3 O), In at 2.18 Å (5 O), In at 2.36 Å (6 O); H at 1.002 Å", "from_the_defect_Å": 1.0, "in_the_perfect_film": "Zn at 1.93 Å (4 O), Zn at 2.10 Å (4 O), In at 2.12 Å (4 O), In at 2.24 Å (5 O)", "moved_from_there_Å": 1.68, "in_the_perfect_film_in_r²SCAN": {"C_Q_MHz": -2.79, "η": 0.6}, "C_Q_MHz": {"r²SCAN": -3.96, "LAK": -4.36, "HSE06": -3.98}, "η": {"r²SCAN": 0.48, "LAK": 0.44, "HSE06": 0.58}}, {"nucleus": "¹¹⁵In of atom 19", "is": "a metal with a share of the trapped electrons", "neighbours": "O at 2.12, 2.14, 2.25 and 2.32 Å; nearest metal Zn at 2.62 Å", "from_the_defect_Å": 3.66, "in_the_perfect_film": "O at 2.08, 2.11, 2.13, 2.21 and 2.24 Å; nearest metal Zn at 3.06 Å", "moved_from_there_Å": 0.2, "s_electrons_gained_in_r²SCAN": 0.13, "in_the_perfect_film_in_r²SCAN": {"C_Q_MHz": -198, "η": 0.42}, "C_Q_MHz": {"r²SCAN": -330, "LAK": -341, "HSE06": -356}, "η": {"r²SCAN": 0.29, "LAK": 0.27, "HSE06": 0.28}}, {"nucleus": "⁶⁷Zn of atom 70", "is": "a metal with a share of the trapped electrons", "neighbours": "O at 2.03, 2.03 and 2.07 Å; nearest metal In at 2.62 Å", "from_the_defect_Å": 2.39, "in_the_perfect_film": "O at 1.93, 1.98, 2.05 and 2.08 Å; nearest metal In at 3.01 Å", "moved_from_there_Å": 1.36, "s_electrons_gained_in_r²SCAN": 0.09, "in_the_perfect_film_in_r²SCAN": {"C_Q_MHz": 23.2, "η": 0.76}, "C_Q_MHz": {"r²SCAN": 22.3, "LAK": 23.2, "HSE06": 23.1}, "η": {"r²SCAN": 0.35, "LAK": 0.42, "HSE06": 0.43}}], "other_atoms_within_4_Å": {"columns": "the atom (and its neighbours), its distance from the defect in Å, C_Q in MHz in the perfect film in r²SCAN, the same here in r²SCAN, LAK and HSE06, and η here in r²SCAN", "rows": ["O 105 (GaZn2) 1.67 4.31 3.82 3.67 3.90 0.54", "In 9 (5 O, was 4 O) 2.55 -285 272 270 288 0.57", "Zn 54 (4 O) 2.64 12.3 15.6 15.8 16.0 0.13", "In 28 (6 O, was 5 O) 2.67 -173 -213 -213 -224 0.98", "O 135 (In2Zn, was InZn2) 2.85 -2.12 -3.92 -3.68 -4.20 0.65", "Zn 66 (4 O) 2.89 16.2 -16.7 -17.0 -17.5 0.45", "O 110 (In2Zn2) 2.90 0.64 -2.04 -1.88 -2.17 0.78", "O 147 (In3Ga, was In2GaZn) 2.91 -2.43 3.24 3.04 3.40 0.50", "Ga 41 (5 O) 2.94 -14.3 -5.6 -5.8 -6.2 0.67", "O 116 (In2Zn) 2.97 5.34 4.86 4.54 5.08 0.68", "In 23 (6 O) 3.65 269 -180 -180 -189 0.69", "O 155 (In3Zn) 3.67 3.21 -2.45 -2.23 -2.63 0.85", "O 87 (In2GaZn) 3.72 3.12 -2.50 -2.40 -2.65 0.88", "O 113 (InZn3) 3.79 2.14 2.88 2.70 3.01 0.43", "O 103 (In2GaZn) 3.92 2.07 -1.84 -1.77 -1.84 0.52", "O 79 (In2Zn2) 3.96 -3.01 2.98 2.76 3.11 0.75", "O 85 (In2Zn2) 3.97 -2.28 1.66 1.58 1.76 0.83", "Zn 65 (5 O) 3.97 16.8 -12.8 -13.1 -13.1 0.73"]}, "run_times": ["r²SCAN ground state, with core levels and field gradients, in VASP, 2 runs (168 to 169 atoms): 543 to 567 s each on 16 vCPUs (Intel Xeon).", "LAK ground state, with core levels and field gradients, in VASP (169 atoms): 871 s on 16 vCPUs (AMD EPYC).", "HSE06 ground state, with core levels and field gradients, in VASP (169 atoms): 3,854 s on 16 vCPUs (AMD EPYC)."]}